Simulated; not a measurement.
{"formula": "Y2MgGe2", "space_group": "P4/mbm", "property": "vacancy", "of": {"defect": "Mg vacancy", "charge": 0}, "method": {"name": "r²SCAN supercell, relaxed in a fixed cell", "program": "dft", "known_error": "In 25 pure metals the vacancy's energy was 0.3 eV from the measured one on average and up to 1.1 eV off; no alloy or metallic compound was checked, and of magnetic compounds only two oxides, whose O vacancies were 0.3 and 0.9 eV too high."}, "notes": ["It is in a supercell of 60 atoms that repeats every 10.3 Å.", "Its cell was run without spin, so no moment was looked for.", "In the compound the chemical potential of Mg is at most its element's, and wherever it is lower, the vacancy costs less by as much."], "values": {"formation_energy_with_its_atom_put_in_its_element_eV": 1.86, "the_same_with_no_atom_moved_eV": 1.95, "element_as": "hcp Mg (space group P6_3/mmc)", "change_of_net_moment_muB": null}, "structure": {"cell": {"a": 7.264, "c": 4.242}, "sites": [["Y", "4g", 0.1781, 0.6781, 0], ["Mg", "2b", 0, 0, 0.5], ["Ge", "4h", 0.3775, 0.8775, 0.5]], "relaxed_in": "r²SCAN", "starting_structure": "a calculated one from the Materials Project"}, "ground_state": {"method": "r²SCAN", "program": "dft", "energy_above_hull_meV_per_atom": 0, "magnetic_order": "none"}, "notes_on_the_results": {"notes": ["Relaxing moves the nearest atoms: 4 Ge by 0.04 Å outwards; 8 Y by 0.06 Å inwards.", "A learned potential (PET-OMat) gave DFT its first guess, and found no other low minimum by pushing the atoms around this vacancy."]}, "run_times": {"this_property": ["The learned potential PET-OMat, relaxations of a supercell with a vacancy (59 atoms, 1 defect position): 23 s on 16 vCPUs (AMD EPYC).", "r²SCAN relaxation in a fixed cell, 2 runs (3×3×3 k-mesh, 4 steps): 33 s (59 atoms) and 33 s (60 atoms) on 16 vCPUs (AMD EPYC).", "r²SCAN single point, 2 runs (10 atoms): 9 s (162 k-points) and 18 s (576 k-points) on 4 vCPUs (AMD EPYC).", "r²SCAN single point, 2 runs (59 atoms): 21 s (3×3×3 k-mesh) and 64 s (96 k-points) on 16 vCPUs (AMD EPYC).", "Together these used 48 vCPU-minutes.", "Its runs, timed or not, include those on the perfect crystal, but not any shared ones behind its element's energy."]}}